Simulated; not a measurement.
{"film": "amorphous In–Ga–Zn oxide (In:Ga:Zn = 5:1:6)", "defect": "an oxygen vacancy", "method": "Plane-wave PAW DFT in VASP 6.6.1, with the potentials In_d, Ga_d_GW, Zn, O and H, at 450 eV, in a periodic amorphous cell of about 72 metal atoms, made self-consistent at the one k-point (¼, ¼, ¼). Each run begins with a rough one in PBEsol, which in a charged cell gives a BRMIX warning, as it starts from neutral atoms. Every run is a single point at a structure that r²SCAN relaxed in our DFT code, in a cell that a learned potential had quenched. A defect's structure is a minimum from a search about one site. It needn't be the lowest there, nor its charge the stable one. The cell has one defect for about 100 O, and a uniform background cancels any charge. Its O are matched to the perfect film's by the least movement, which also names any vacant site, and a distance from the defect is from the nearest of that site and its H. The O K edge is the absorption of X-rays by one O's 1s electron, in the dipole approximation, as the mean of three polarisations. The cell is made self-consistent, without spin, with a whole 1s electron or half of one taken from that O and from the cell, in the meta-GGA r²SCAN or LAK. With that density held, the empty levels are found at four special k-points. A line's energy is its level, plus the cost in total energy of the whole hole in the same functional, plus one constant for each method, which puts crystalline ZnO's highest peak at 537.6 eV, the median of seven published spectra, which span 1.1 eV. Lines are Gaussians, 1 eV wide at half height, and there are no vibrations or excitations of a second electron. Everything is for 528 to 548 eV. The edge is where the cross-section first reaches 0.25 Mb, the mean energy is weighted by it, and a peak is a maximum that stands out by 3% of the highest. An initial-state shift is the depth of r²SCAN's 1s level with no hole, less the mean in the perfect cell. For that, the levels of the half of the atoms that lie furthest from the defect are aligned with the perfect cell's. The O is the hydroxyl's, or at a vacancy the one within 4 Å whose level the vacancy changes most, up or down. It's compared with the O at the same site of the perfect film. A film's spectrum would be the mean over all its O. The initial-state shifts aren't corrected for the charged defect's periodic images or background. In, Ga and Zn count as bonded to O within 2.65, 2.35 and 2.5 Å, and to H within 2.45, 2.2 and 2.25, and H to O within 1.3.", "film's_making": "The film is modelled by 7 cubic, periodic and stoichiometric cells of 162 atoms, with no surface and no hydrogen of their own. A learned potential cooled each from a melt, at 10 K/ps from 1,900 to 700 K, at no pressure. 1 more of this film's cells was dropped for beginning to crystallise. r²SCAN relaxed the cells to zero pressure, though a cube keeps a shear stress of about 1 GPa, and aged them: it put a vacancy (neutral, and +2) or a proton at each O, or a hydride beside each metal atom, relaxed, undid that and relaxed again, and kept any form that was over 0.04 eV lower with no O–O or metal–metal bond. A wider search can still find lower ones. A sputtered or ALD film isn't made so, and its structure may differ.", "known_errors": "At three sites in r²SCAN with a whole hole, a 3×3×3 mesh in place of the four k-points changed the cross-section by 1% on average, and moved the edge and peaks by at most 0.1 eV, though a faint peak can come or go. No larger cell was tried, and no second code has repeated a spectrum.", "lab_check": "Six measured peaks of crystalline β-Ga₂O₃, In₂O₃ and Mg(OH)₂ were compared with our nearest ones. On the scale that we had fixed beforehand, from the highest peaks of ZnO and MgO, r²SCAN's with a whole hole were 1.0 eV off on average, or 30% of the peaks' spacing, which misses our bar of 15%. That matched different peaks of MgO, so after seeing the spectra we set the scale here on ZnO alone. On it the miss is 0.5 eV (15%) with a whole hole in either functional, which is no fresh test. Half a hole does as well on the oxides, but gives no separate first peak in the hydroxide. The heights weren't checked, and we found no measured spectrum of a film like these or of a defect.", "series": "O K edges: oxygen vacancies in amorphous In–Ga–Zn oxide (In:Ga:Zn = 5:1:6)", "cell": {"name": "cell 6, site 130", "atoms_with_no_defect": "In30 Ga6 Zn36 O90", "side_Å": 12.75, "film's_density_g/cm³": 6.14}, "charge": "+2", "metals_about_the_vacant_site_in_the_perfect_film": "InZn2", "atoms_within_4_Å_of_the_defect_or_described_below,_by_their_numbers_in_this_cell,_xyz_in_Å": "the vacant site: 0.00 0.00 0.00; In 15: 1.43 -1.27 -1.16; O 126: -0.74 -1.57 -1.80; Zn 68: 0.14 2.60 0.65; O 150: -1.81 -1.99 0.67; Zn 56: -2.37 -0.95 -1.10; Zn 61: 0.47 -1.87 2.02; O 137: 0.89 1.69 2.08; O 146: 1.01 -2.63 0.34; Zn 45: -2.06 -0.64 2.03; O 118: 3.01 -0.29 -0.17; O 78: 1.53 2.67 -0.77; O 95: -2.26 1.30 2.14; O 105: -0.55 -0.76 3.25; Zn 39: 2.30 1.40 -2.08; O 159: 1.74 -0.23 -2.92; Zn 65: -2.86 1.97 0.46; O 149: -1.47 3.20 -0.19; O 101: -3.52 0.23 -0.25; In 7: -0.73 -3.52 -0.48; In 25: -0.60 1.37 3.61", "about_this_form": ["The film doesn't go back once this defect is undone, so its changes include a lasting rearrangement."], "O": "atom 78", "is": "the most changed O within 4 Å", "neighbours_(and_how_many_O_each_metal_has)": "Zn at 1.94 Å (3 O), Zn at 1.98 Å (4 O), Zn at 1.98 Å (4 O), In at 2.16 Å (5 O)", "from_the_defect_Å": 3.17, "in_the_perfect_film": "Zn at 1.96 Å (4 O), Zn at 1.98 Å (4 O), Zn at 2.01 Å (5 O), In at 2.13 Å (5 O)", "moved_from_there_Å": 0.1, "initial-state_shift_in_r²SCAN_eV": 0.51, "of_which_the_change_from_the_perfect_film_eV": 0.39, "absorption_in_the_perfect_film": {"cross-section_in_Mb_at_every_0.5_eV_from_528_eV": {"r²SCAN, whole hole": "0.00 0.00 0.00 0.00 0.00 0.01 0.04 0.10 0.21 0.40 0.60 0.75 0.90 1.00 1.00 0.91 0.80 0.84 1.01 1.02 0.85 0.71 0.61 0.50 0.47 0.48 0.44 0.39 0.38 0.38 0.37 0.34 0.36 0.38 0.36 0.34 0.34 0.33 0.32 0.32 0.35", "r²SCAN, half a hole": "0.00 0.00 0.00 0.00 0.01 0.04 0.08 0.14 0.26 0.40 0.54 0.69 0.86 1.00 1.06 0.92 0.82 0.96 1.18 1.17 1.03 0.99 0.88 0.75 0.70 0.63 0.55 0.50 0.49 0.47 0.42 0.42 0.46 0.46 0.42 0.41 0.40 0.37 0.35 0.37 0.40", "LAK, whole hole": "0.00 0.00 0.00 0.00 0.00 0.01 0.05 0.12 0.24 0.44 0.62 0.76 0.91 1.00 0.96 0.85 0.75 0.83 1.01 0.99 0.79 0.66 0.57 0.46 0.45 0.46 0.43 0.38 0.37 0.37 0.36 0.34 0.35 0.37 0.35 0.33 0.34 0.33 0.31 0.31 0.34"}, "peaks_in_eV_(and_Mb)": {"r²SCAN, whole hole": "534.7 (1.01), 537.3 (1.05), 544.5 (0.38)", "r²SCAN, half a hole": "534.9 (1.06), 537.2 (1.21), 544.2 (0.47)", "LAK, whole hole": "534.5 (1.00), 537.2 (1.04)"}, "edge_eV": {"r²SCAN, whole hole": 532.12, "r²SCAN, half a hole": 531.97, "LAK, whole hole": 532.03}, "mean_energy_eV": {"r²SCAN, whole hole": 538.48, "r²SCAN, half a hole": 538.73, "LAK, whole hole": 538.42}}, "absorption_with_the_defect": {"cross-section_in_Mb_at_every_0.5_eV_from_528_eV": {"r²SCAN, whole hole": "0.00 0.00 0.00 0.00 0.00 0.00 0.02 0.07 0.19 0.42 0.72 0.90 0.98 0.96 0.95 0.99 0.93 0.85 0.84 0.78 0.69 0.65 0.63 0.52 0.45 0.44 0.46 0.48 0.45 0.42 0.42 0.41 0.38 0.36 0.35 0.33 0.33 0.35 0.31 0.28 0.30", "r²SCAN, half a hole": "0.00 0.00 0.00 0.00 0.00 0.02 0.06 0.13 0.25 0.43 0.61 0.79 0.95 1.00 1.05 1.04 1.00 1.03 1.04 0.96 0.88 0.87 0.80 0.69 0.61 0.60 0.61 0.57 0.54 0.54 0.53 0.49 0.46 0.44 0.41 0.42 0.42 0.37 0.32 0.32 0.37", "LAK, whole hole": "0.00 0.00 0.00 0.00 0.00 0.00 0.02 0.09 0.25 0.52 0.76 0.86 0.93 0.93 0.93 0.94 0.88 0.82 0.81 0.74 0.64 0.61 0.60 0.49 0.42 0.42 0.44 0.45 0.43 0.40 0.41 0.41 0.38 0.35 0.34 0.32 0.33 0.34 0.30 0.28 0.30"}, "peaks_in_eV_(and_Mb)": {"r²SCAN, whole hole": "534.1 (0.98), 535.5 (0.99), 541.4 (0.48)", "r²SCAN, half a hole": "535.2 (1.05), 536.8 (1.05)", "LAK, whole hole": "534.2 (0.94), 541.4 (0.46)"}, "edge_eV": {"r²SCAN, whole hole": 532.17, "r²SCAN, half a hole": 532.01, "LAK, whole hole": 532.0}, "mean_energy_eV": {"r²SCAN, whole hole": 538.46, "r²SCAN, half a hole": 538.69, "LAK, whole hole": 538.39}}, "change_from_the_perfect_film_eV": {"edge": {"r²SCAN, whole hole": 0.05, "r²SCAN, half a hole": 0.04, "LAK, whole hole": -0.03}, "mean energy": {"r²SCAN, whole hole": -0.02, "r²SCAN, half a hole": -0.04, "LAK, whole hole": -0.04}}, "run_times": ["r²SCAN ground state, with core levels and field gradients, in VASP, 2 runs (161 to 162 atoms): 634 to 655 s each on 16 vCPUs (AMD EPYC, Intel Xeon).", "r²SCAN single point with a core hole, and its absorption at that density, in VASP, 2 runs (161 to 162 atoms): 1,524 to 2,934 s each on 16 vCPUs (AMD EPYC, Intel Xeon).", "r²SCAN single point with half a core hole, and its absorption at that density, in VASP, 2 runs (161 to 162 atoms): 1,572 to 2,683 s each on 16 vCPUs (AMD EPYC).", "LAK single point with a core hole, and its absorption at that density, in VASP, 2 runs (161 to 162 atoms): 2,051 to 4,112 s each on 16 vCPUs (AMD EPYC).", "LAK ground state, with core levels and field gradients, in VASP, 2 runs (161 to 162 atoms): 693 to 901 s each on 16 vCPUs (AMD EPYC)."]}